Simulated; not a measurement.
{"formula": "Ca3Pd2Ag7", "space_group": "R-3m", "property": "Bader charges", "method": {"name": "r²SCAN, with Bader's analysis of the density", "program": "our DFT code", "known_error": "In our tests on over 100 crystals, our DFT code's and VASP's mean charges of an element differed by 0.01 e in the median, and by about 0.3 e at most, in perchlorates, where our DFT code's match a calculation with all the electrons."}, "notes": ["Sites are numbered by element in the order of the structure's list, and are given only where an element's atoms differ by 0.05 e or more.", "A Bader charge is not an oxidation state: in a salt it's usually smaller, and in an alloy it also counts how the atoms share the space.", "Our own script averages the atoms' charges, and gives any maximum of the density on a bond between two like atoms of a non-metal or metalloid to those atoms.", "Electrons between the atoms, as in an electride, count as an atom's unless the density has a maximum there."], "structure": {"cell": {"a": 5.564, "c": 27.572}, "sites": [["Ca", "3a", 0, 0, 0], ["Ca", "6c", 0, 0, 0.1402], ["Pd", "6c", 0, 0, 0.3331], ["Ag", "3b", 0, 0, 0.5], ["Ag", "18h", 0.1655, 0.8345, 0.251]], "relaxed_in": "r²SCAN", "starting_structure": "a calculated one from the Alexandria database"}, "values": {"mean_charges_e": {"Ca": 1.39, "Pd": -0.51, "Ag": -0.45}, "charges_of_unlike_sites_e": {"Ca1": 1.45, "Ca2": 1.37, "Ag1": -0.65, "Ag2": -0.42}, "mean_basin_volumes_Å3": {"Ca": 15.1, "Pd": 21.4, "Ag": 22.6}}, "ground_state": {"method": "r²SCAN", "program": "our DFT code", "energy_above_hull_meV_per_atom": 53, "magnetic_order": "none"}, "run_times": {"this_property": ["Our DFT code, r²SCAN single point with Bader charges (12 atoms, 392 k-points): 51 s on 4 vCPUs (Intel Xeon)."]}}